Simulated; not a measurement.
{"molecule": "GaMe2(SH)", "what": "The cross section and rate for the ionisation of dimethyl(sulfanyl)gallium by electrons, with its polarisability, in the gas", "formula": "C2H7GaS", "ligands": {"Me": "methyl", "SH": "sulfanyl"}, "about": "Each species is calculated as one molecule in vacuum, in its lowest form found. Molecules are chosen to fill series, and some have never been made.", "series": ["The ions of MMe2(SH), in the gas", "The ions of GaMe2X, in the gas", "The ions of GaMeₙ(SH), in the gas", "The ions of GaMe₃₋ₙ(SH)ₙ, in the gas"], "method": {"structure": "The lowest form found of the neutral, a singlet, from starts that the learned potential OrbMol-v2 proposed. It was relaxed in ωB97X-D3(BJ), in PySCF.", "cross_section": "The binary-encounter-Bethe (BEB) model of Kim and Rudd (Phys. Rev. A 50, 3954), a formula with no fitted constant, on the binding and kinetic energies of Hartree–Fock orbitals from PySCF 2.15.1. Those are in def2-TZVP. The level with the largest share (96%) of the orbital that ωB97X-D3(BJ)'s ion lacks is moved to ωB97M-V's vertical ionisation energy, as is any that lies above that, and the others keep Hartree–Fock's energies, which are often too deep. The rates depend strongly on those levels, so they're rougher than the peak. It's the total over all the ions that a collision gives, but leaves out excitation followed by autoionisation. Orbitals of like energies are listed together. Atoms beyond Ne have that basis uncontracted, and SBKJC core potentials, after Huo and Kim (Chem. Phys. Lett. 319, 576). Ionisation from those cores is left out.", "on_G₀W₀'s_levels": "The same sum, on ωB97X-D3(BJ)'s orbitals in that basis, with their binding energies from PySCF's G₀W₀ (density-fitted, by analytic continuation), and with no level moved. Each estimates a band of the photoelectron spectrum, without spin–orbit coupling, though beyond about 20 eV a real band often breaks up into satellites. Levels that DFT puts deeper than 40 eV only keep DFT's energies, and are marked so. A level's make-up is Löwdin's, in the free atoms' orbitals.", "dipole_and_polarisability": "ωB97M-V without its VV10 term, in PySCF, with all electrons in x2c-TZVPPall and diffuse functions. The polarisability is the electronic part alone, from the dipole in small static fields."}, "checks_against_measurements": ["On 13 measured peak cross sections of main-group molecules (etchants, CO2 and halides of Si, Ga, Ge and Sn), BEB on Hartree–Fock's levels is off by a mean of 1.54 Å² (20.6%), and it misses the limits that were set beforehand (20% in values, 50% in their differences, and 85% of those with the right sign). Its mean signed error is -9.8%, and its largest is 3.71 Å². Its differences between related molecules are 38% off, and 10 of the 11 that are clearly not zero have the right sign. On those 13, BEB on G₀W₀'s levels is off by 22.7%, and misses the limits too. On 7 more (alcohols, oxides of nitrogen and C2H2), which are too few to judge, the two are off by 12.5% and 20.6%, or 16.1% and 19.5% with a rough value for SiMe4.", "The rates, and the cross sections away from the peak, aren't checked.", "On 240 measured photoelectron bands up to 20 eV, of 50 small closed-shell molecules with no metal (matched in order), G₀W₀ is off by a mean of 0.24 eV (1.6%) and at most 1.0 eV, which passes the limit of 3% that was set beforehand. On 58 measured first bands of closed shells, many with heavy atoms, G₀W₀ is off by a mean of 0.15 eV (1.3%) and at most 0.5 eV, which passes the limit of 3% that was set beforehand. Radicals' aren't checked.", "On 16 measured polarisabilities (of hydrides, halides, three metallocenes and OsO4), ωB97M-V is off by a mean of 0.31 Å³ (3.6%), which passes the limit of 6% that was set beforehand, as do its trends. It had no case like this one, so this counts as unchecked."], "vertical_ionisation_energy_eV": {"ωB97M-V": 9.57, "PBE0-D3(BJ)": 9.46, "r²SCAN-D4": 9.35, "B2GP-PLYP-D3(BJ)": 9.51, "CCSD(T)": 9.62}, "Hartree–Fock_orbitals_[binding_eV,kinetic_eV,electrons]": [[10.0, 18.2, 2, "moved to the ionisation energy"], [10.6, 28.6, 2], [10.9, 32.4, 2], [13.8, 21.9, 2], [15.0, 25.9, 6], [15.2, 25.6, 2], [15.4, 22.0, 2], [25.0, 37.2, 2], [25.1, 30.8, 2], [25.7, 24.5, 2], [31.8, 347.8, 10], [123.0, 166.8, 6], [179.0, 88.6, 2], [305.0, 435.9, 4]], "BEB_cross_section_Å²": {"10 eV": 0.085, "12 eV": 0.775, "15 eV": 2.08, "20 eV": 5.22, "30 eV": 9.21, "50 eV": 12.3, "70 eV": 12.8, "100 eV": 12.3, "200 eV": 9.68, "500 eV": 5.76, "1000 eV": 3.55}, "its_peak": {"eV": 70, "Å²": 12.8}, "BEB_rate_coefficient_for_Maxwellian_electrons_m³_per_s": {"kT = 2 eV": {"value": 3.8e-16, "with_the_methods'_highest_and_lowest_ionisation_energies": [3.8e-16, 4.2e-16]}, "kT = 3 eV": {"value": 3e-15, "with_the_methods'_highest_and_lowest_ionisation_energies": [3e-15, 3.2e-15]}, "kT = 5 eV": {"value": 1.9e-14, "with_the_methods'_highest_and_lowest_ionisation_energies": [1.9e-14, 1.9e-14]}, "kT = 10 eV": {"value": 9.4e-14, "with_the_methods'_highest_and_lowest_ionisation_energies": [9.4e-14, 9.5e-14]}}, "on_G₀W₀'s_levels": {"G₀W₀_levels_[binding_eV,kinetic_eV,electrons,make-up]": [[9.7, 19.1, 2, "91% S 3p"], [10.2, 31.6, 2, "45% S 3p, 37% C 2p"], [10.4, 33.9, 2, "55% C 2p, 20% S 3p"], [13.2, 22.8, 2, "40% S 3p, 21% H 1s"], [14.2, 26.6, 8, "57% C 2p, 36% H 1s"], [14.6, 23.4, 2, "28% S 3p, 27% C 2p"], [22.0, 47.8, 4, "42% C 2s, 34% H 1s"], [22.2, 35.9, 2, "48% S 3s, 21% H 1s"], [26.0, 341.5, 10, "97% Ga 3d"], [105.1, 165.6, 6, "100% Ga 3p", "DFT's"], [156.0, 87.9, 2, "99% Ga 3s", "DFT's"], [279.2, 435.5, 4, "99% C 1s", "DFT's"]], "BEB_cross_section_Å²": {"10 eV": 0.0592, "12 eV": 0.87, "15 eV": 2.46, "20 eV": 5.82, "30 eV": 10.2, "50 eV": 13.4, "70 eV": 13.9, "100 eV": 13.3, "200 eV": 10.5, "500 eV": 6.27, "1000 eV": 3.87}, "its_peak": {"eV": 68, "Å²": 13.9}, "BEB_rate_coefficient_for_Maxwellian_electrons_m³_per_s": {"kT = 2 eV": 4.3e-16, "kT = 3 eV": 3.4e-15, "kT = 5 eV": 2.1e-14, "kT = 10 eV": 1e-13}, "agreement": "Its first level, at 9.68 eV, is 1% above ωB97M-V's vertical ionisation energy. Its peak is 8% above that on Hartree–Fock's levels, and its rate at kT = 3 eV is 13% above theirs."}, "in_ωB97M-V": {"dipole_moment_D": 1.95, "mean_polarisability_Å³": 11.6}, "atoms_in_ωB97X-D3(BJ)_Å": "Ga 0.000 0.000 0.000; C -1.700 -0.919 0.343; H -2.533 -0.447 -0.181; H -1.641 -1.966 0.040; H -1.918 -0.900 1.415; C 0.258 1.760 -0.825; H -0.018 1.720 -1.882; H -0.382 2.507 -0.350; H 1.295 2.090 -0.754; S 1.850 -1.043 0.608; H 1.232 -2.134 1.080", "run_times": ["ωB97X-D3(BJ) relaxations of a neutral species, with its vibrations, and its single points in four functionals and with spin–orbit coupling, and its ions at that structure, its Hartree–Fock orbitals and its dipole in small fields, in PySCF (11 atoms): 826 s on 4 vCPUs (AMD EPYC).", "ωB97X-D3(BJ) single points of a neutral and its cation, with the neutral's Hartree–Fock orbitals and G0W0 levels, in PySCF (11 atoms): 80 s on 4 vCPUs (AMD EPYC)."]}